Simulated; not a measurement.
{"formula": "BaSr3Au", "space_group": "Pm-3m", "property": "Bader charges", "method": {"name": "r²SCAN, with Bader's analysis of the density", "program": "our DFT code", "known_error": "In our tests on over 100 crystals, our DFT code's and VASP's mean charges of an element differed by 0.01 e in the median, and by about 0.3 e at most, in perchlorates, where our DFT code's match a calculation with all the electrons."}, "notes": ["A Bader charge is not an oxidation state: in a salt it's usually smaller, and in an alloy it also counts how the atoms share the space.", "Our own script averages the atoms' charges, and gives any maximum of the density on a bond between two like atoms of a non-metal or metalloid to those atoms.", "Electrons between the atoms, as in an electride, count as an atom's unless the density has a maximum there.", "The values leave out spin–orbit coupling."], "values": {"mean_charges_e": {"Ba": 0.38, "Sr": 0.71, "Au": -2.51}, "mean_basin_volumes_Å3": {"Ba": 57.5, "Sr": 40.8, "Au": 64.5}}, "structure": {"cell": {"a": 6.254}, "sites": [["Ba", "1a", 0, 0, 0], ["Sr", "3c", 0, 0.5, 0.5], ["Au", "1b", 0.5, 0.5, 0.5]], "relaxed_in": "r²SCAN", "starting_structure": "a calculated one from the Alexandria database"}, "ground_state": {"method": "r²SCAN", "program": "our DFT code", "energy_above_hull_meV_per_atom": 8, "magnetic_order": "none"}, "run_times": {"this_property": ["Our DFT code, r²SCAN single point with Bader charges (5 atoms, 500 k-points): 7 s on 4 vCPUs (AMD EPYC)."]}}